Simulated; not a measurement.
{"formula": "RbCdSbBr6", "space_group": "P312", "property": "Bader charges", "method": {"name": "r²SCAN+rVV10, with Bader's analysis of the density", "program": "our DFT code", "known_error": "In our tests on over 100 crystals, our DFT code's and VASP's mean charges of an element differed by 0.01 e in the median, and by about 0.3 e at most, in perchlorates, where our DFT code's match a calculation with all the electrons."}, "notes": ["A Bader charge is not an oxidation state: in a salt it's usually smaller, and in an alloy it also counts how the atoms share the space.", "Our own script averages the atoms' charges, and gives any maximum of the density on a bond between two like atoms of a non-metal or metalloid to those atoms.", "The values leave out spin–orbit coupling.", "The remaining notes are on the crystal's structure and ground state.", "The gap of a halide in r²SCAN+rVV10 is typically 25 to 35% too narrow, by our tests.", "With spin–orbit coupling a gap in r²SCAN+rVV10 is usually too narrow, so it needn't be nearer the real one than the gap without."], "values": {"mean_charges_e": {"Rb": 0.86, "Cd": 1.1, "Sb": 1.45, "Br": -0.57}, "mean_basin_volumes_Å3": {"Rb": 29.7, "Cd": 17.1, "Sb": 20.6, "Br": 41.4}}, "structure": {"cell": {"a": 7.223, "c": 7.255}, "sites": [["Rb", "1a", 0, 0, 0], ["Cd", "1d", "1/3", "2/3", 0.5], ["Sb", "1f", "2/3", "1/3", 0.5], ["Br", "6l", 0.0042, 0.3768, 0.2754]], "relaxed_in": "r²SCAN+rVV10", "starting_structure": "a calculated one from the Alexandria database"}, "ground_state": {"method": "r²SCAN+rVV10", "program": "our DFT code", "energy_above_hull_meV_per_atom": 44, "magnetic_order": "none"}, "notes_on_the_results": {"notes": ["The basins leave out 4% of the cell, where the density is under 0.001 electrons per bohr³."]}, "run_times": {"this_property": ["Our DFT code, r²SCAN+rVV10 single point with Bader charges (9 atoms, 5×5×5 k-mesh): 35 s on 4 vCPUs (Intel Xeon)."]}}